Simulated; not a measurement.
{"formula": "ZnGa2O4", "space_group": "Fd-3m", "property": "point defect", "of": {"defect": "O vacancy"}, "method": {"name": "HSE06 supercell at one k-point, with the atoms held where r²SCAN left them after a search in PBEsol, and corrected for its size", "program": "VASP 6.6.1, with our DFT code for the band gap and the permittivities, and pydefect 0.10.1 for the correction", "known_error": "Seven anion vacancies' levels were 0.5 eV from measured ones on average."}, "notes": ["Charges from +2 to 0 were calculated, in a supercell of 84 atoms whose images lie 10.2 Å apart. There, at one mean-value k-point, away from Γ, VASP relaxed seven defect structures with PBEsol, and then, with r²SCAN, the best at each charge that the defect held. A relaxation stops, often at its first step in the second functional, once it is predicted to gain under 4 meV more in the first or 8 meV in the second, and that gain is counted. One that runs out of steps may have up to 50 meV left. The size correction (after Kumagai and Oba) uses a static permittivity of 10.5.", "The remaining notes are on the crystal's structure and ground state.", "The gap in r²SCAN is typically 20 to 30% too narrow, by our tests."], "caution": "Some of these results are doubtful; see the notes after them.", "structure": {"origin_choice": 2, "cell": {"a": 8.328}, "sites": [["Zn", "8a", 0.125, 0.125, 0.125], ["Ga", "16d", 0.5, 0.5, 0.5], ["O", "32e", 0.2616, 0.2616, 0.2616]], "relaxed_in": "r²SCAN", "starting_structure": "a calculated one from the Materials Project"}, "values": {"host_band_gap_eV": 4.4, "stable_charges": [2, 0], "further_charges_may_be_stable": true, "transition_levels": [{"charges": "+2/0", "above_valence_band_eV": 3.09, "below_conduction_band_eV": 1.31}]}, "ground_state": {"method": "r²SCAN", "program": "our DFT code", "energy_above_hull_meV_per_atom": 0, "magnetic_order": "none"}, "notes_on_the_results": {"notes": ["VASP then ran HSE06 on three of the defect's structures and on the perfect cell, with the atoms held. Those are the states that were stable in r²SCAN or might become so, and the hybrid hasn't tested any other charge. The valence-band top is the perfect cell's highest level, moved by r²SCAN's step from its k-point to the true top, and the gap of 4.4 eV is HSE06's by our DFT code.", "As the Fermi level rises through the gap, the defect's charge goes from +2 to 0. (+2/0) lies 3.09 eV above the valence-band top and 1.31 eV below the conduction-band bottom. It takes more than one electron at once, but there the charge +1 lies 0.05 eV higher, so near that a negative U isn't shown. No negative state was found to be stable in the gap.", "Counting from the valence-band top, the study from r²SCAN's energies, in the same gap, has (+2/0) at 3.02 eV.", "At a charge of +2, its nearest Zn (at first 1.97 Å away) moves about 0.5 Å outwards, and its 3 nearest Ga (at first 1.99 Å away) move about 0.2 Å outwards. At a charge of 0, its nearest Zn (at first 1.97 Å away) moves about 0.3 Å inwards, and its 3 nearest Ga (at first 1.99 Å away) move about 0.05 Å inwards.", "No run was made at a negative charge, since the search stops where PBEsol shows no level of the defect's own for more electrons, so such a state isn't ruled out.", "HSE06 often makes so wide a gap too narrow, by a few tenths of an eV or, in the widest, by over 2 eV, so levels may lie further from one edge or both than is given, and one just inside the true gap may be missed.", "The remaining notes are on the crystal's structure and ground state.", "Learned potentials relaxed some other structures of this formula and put them higher, and DFT didn't calculate them, so one may still be lower."]}, "run_times": {"this_property": ["Our DFT code, r²SCAN single point (14 atoms, 4×4×4 k-mesh): 5 s on 4 vCPUs (Intel Xeon Platinum 8259CL).", "Our DFT code, HSE06 single point with band energies (14 atoms, 4×4×4 k-mesh, bands at 1 k-point): 22 s on 16 vCPUs (AMD EPYC).", "Our DFT code, r²SCAN single point with band energies (14 atoms, 5×5×5 k-mesh, bands at 4 k-points): 6 s on 4 vCPUs (AMD EPYC).", "Our DFT code, r²SCAN DFPT Γ-point phonons, permittivity and Born charges with their ground state (14 atoms, 4×4×4 k-mesh, 4×4×4 k-mesh for the density and further k-points of its own for the field's response): 13 s on 16 vCPUs (AMD EPYC).", "pydefect, finite-size charge corrections, 8 runs: 2 s each on 4 vCPUs, summing to 16 s.", "Its runs, timed or not, include those on the perfect crystal, and the semilocal search for the defect's structures."]}}